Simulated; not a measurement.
{"formula": "NaEuFeH6", "space_group": "F-43m", "property": "electric field gradients and quadrupole couplings", "method": {"name": "r²SCAN", "program": "dft", "known_error": "In our tests on 74 crystals, none a known magnet or with a U, 83 quadrupole couplings lay typically 10% from the measured ones, but small ones can be far off, and in four salts with nearly degenerate d orbitals Fe's Mössbauer splittings were mostly 1.6 to 3 times too large."}, "notes": ["The gradients are for atoms at rest. Vzz is the tensor's principal value of largest size. A coupling is the size of eQVzz/h, for the isotope's tabulated quadrupole moment Q (Stone, IAEA, INDC(NDS)-0833, 2021).", "Spin–orbit coupling is left out, which can move the gradients at and beside Eu. In our tests it moved some heavy elements' by next to nothing, and Bi's in Bi₂Se₃ by over half.", "We haven't compared a gradient at Eu with measurement, so the known error doesn't cover it.", "The gradients are those of the magnetic state, whose order, uneven filling of the orbitals or slight distortion can give a site a gradient or an asymmetry that the structure's symmetry forbids. Where it makes a site's atoms differ, the largest is given. An NQR line leaves out the hyperfine field of that order, which would split it.", "Our tests had no ²H.", "The remaining notes are on the crystal's structure and ground state.", "r²SCAN can make the volume of a compound of divalent Eu 5% too small.", "r²SCAN puts europium's filled 4f states too high, so the real gap may be much wider than r²SCAN's.", "r²SCAN can choose the wrong magnetic order, or give one to a crystal that really has none.", "r²SCAN puts the magnetic metals Cr, Fe and Co too low in energy beside many of their compounds, so this crystal's energy above the hull may be too high."], "caution": "The crystal's structure or ground state is in some doubt; see the notes after the results.", "structure": {"cell": {"a": 7.096}, "sites": [["Na", "4a", 0, 0, 0], ["Eu", "4b", 0.5, 0.5, 0.5], ["Fe", "4c", 0.25, 0.25, 0.25], ["H", "24g", 0.0264, 0.25, 0.25]], "relaxed_in": "r²SCAN", "starting_structure": "a calculated one, made by putting other elements into a structure from the Materials Project or the Crystallography Open Database and relaxing it with the learned potential PET-OMat"}, "values": {"sites": {"Na": {"Vzz_1e21_V_per_m2": 0.198, "asymmetry": 0.0, "isotope": "23Na", "quadrupole_coupling_size_MHz": 0.499, "highest_NQR_line_MHz": 0.25}, "Eu": {"Vzz_1e21_V_per_m2": 4.89, "asymmetry": 0.0, "isotope": "151Eu", "quadrupole_coupling_size_MHz": 107, "highest_NQR_line_MHz": 32.0}, "Fe": {"Vzz_1e21_V_per_m2": 8.62, "asymmetry": 0.0}, "H": {"Vzz_1e21_V_per_m2": 0.85, "asymmetry": 0.22, "Vzz_axis": "along ⟨100⟩ (towards a neighbouring Fe)", "isotope": "2H", "quadrupole_coupling_size_MHz": 0.059, "highest_NQR_line_MHz": 0.047}}}, "ground_state": {"method": "r²SCAN", "program": "dft", "energy_above_hull_meV_per_atom": 3, "magnetic_order": "antiferromagnetic"}, "notes_on_the_results": {"notes": ["The remaining notes are on the crystal's structure and ground state.", "In its magnetic order, a distortion strains the crystal by up to 0.2% and shifts atoms by up to 0.04 Å, which is averaged out in the structure that is given."]}, "run_times": {"this_property": ["r²SCAN single point with electric field gradients (18 atoms, 256 k-points, spin-polarised): 35 s on 16 vCPUs (Intel Xeon)."]}}